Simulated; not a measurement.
{"material": "amorphous Sn₈₀Hf₂₀ oxide", "family": "amorphous oxide semiconductors", "design": {"base": "Sn", "second": "Hf", "second_percent": 20, "third": null, "third_percent": 0, "fourth": null, "fourth_percent": 0}, "nominal_atomic_percent": {"Hf": 6.67, "O": 66.67, "Sn": 26.67}, "method": "One cell of this glass, which learned potentials quenched from the melt and DFT then relaxed. One cell's values scatter about the glass's. Springs kept the hot anions from pairing. So fast a quench leaves more disorder than a real glass has, and the composition may really crystallise or unmix. VASP then calculated the cells in r²SCAN+rVV10 at one k-point, without spin. A cell counts as relaxed if no force is over 0.15 eV/Å. A learned potential proposes how the ions follow a strain or a field, and directions in which it slides are pinned. That can leave one cell's modulus a fifth too high. The moduli are Voigt's averages, an upper bound. Neighbours are counted within 1.32 times the cation's usual distance to its three nearest anions, and their means are over the cations. The mean bond length averages each kind of bond's median. The formation energy is from the elements' crystals and molecules, whose runs had their own cutoff and k-meshes, with no correction. The electrons' responses are plain r²SCAN's. The spectrum is of independent electrons on a finer mesh, with the empty bands raised by HSE06's shift. Tauc's line is fitted where α is 30,000 to 200,000 per cm, and no gap is given where it ends well below the cells' lowest transitions. The index is at 633 nm, from ε∞ in a finite field, with that spectrum's dispersion.", "check_against_measurements": {"summary": "Against measurements on dense films and bulk glasses of oxides and oxynitrides, this method's mean error, and its root-mean-square error in a change, were: density 1% low and 5% (45 cases); Young's modulus 18% low and 21% (29 cases); index 1% high and 3% (34 cases); dielectric constant κ 3% low and 37% (76 cases); Tauc gap 13% low and 23% (31 cases, and 1 with no value). Over amorphous materials of all sorts, they were 1% high and 2% for 50 bond lengths, and 1% high and 13% for 53 coordination numbers. No formation energy or thermal conductivity was compared.", "properties": {"density": {"bar": "met", "least_change_taken_as_resolved": "12%"}, "Young's modulus": {"bar": "missed, with an error in a change of 21% (23% among films), against a bar of 11% and 64% for predicting no change", "least_change_taken_as_resolved": "26%"}, "refractive index": {"bar": "missed, with an error in a change of 4.1% among films, against a bar of 3.5% and 19% for predicting no change", "least_change_taken_as_resolved": "7%"}, "dielectric constant κ": {"bar": "missed, with an error in a change of 37% (45% among films), against a bar of 15% and 90% for predicting no change", "least_change_taken_as_resolved": "57%"}, "mean bond length": {"bar": "missed, with an error in a change of 2.7% among films, against a bar of 2% and 22% for predicting no change", "least_change_taken_as_resolved": "4%"}, "mean coordination number": {"bar": "missed, with an error in a change of 13% (15% among films), against a bar of 10% and 69% for predicting no change", "least_change_taken_as_resolved": "17%"}}}, "atoms_in_the_cell": {"Hf": 7, "O": 68, "Sn": 27}, "density_g_per_cm3": 6.955, "youngs_modulus_gpa": 127.472, "mean_coordination": 5.824, "mean_bond_length_angstrom": 2.069, "formation_energy_ev_per_atom": -2.137, "bulk_modulus_gpa": 106.913, "shear_modulus_gpa": 48.98, "failures": [], "structure_from_the_learned_potential": {"cubic_cell_side_angstrom": 10.974, "positions_angstrom": {"Hf": [[1.041, 6.693, 3.621], [10.535, 10.543, 10.642], [5.531, 10.935, 10.259], [10.855, 5.626, 1.003], [7.873, 10.83, 2.22], [5.398, 3.299, 10.137], [6.938, 5.764, 1.266]], "O": [[1.484, 3.569, 5.687], [3.864, 10.065, 0.273], [5.034, 8.01, 4.378], [7.333, 4.328, 10.753], [9.727, 3.689, 1.371], [3.164, 4.773, 7.679], [1.572, 1.596, 7.646], [9.691, 6.158, 10.294], [2.693, 2.044, 1.932], [0.934, 1.325, 10.535], [6.757, 1.769, 10.217], [5.67, 9.909, 6.161], [9.72, 10.08, 3.035], [2.84, 6.602, 4.631], [6.571, 10.486, 0.837], [5.312, 3.555, 1.214], [0.992, 4.205, 8.946], [10.111, 2.763, 7.141], [10.116, 0.581, 8.887], [4.883, 7.195, 7.607], [1.763, 5.13, 1.928], [5.554, 9.206, 9.18], [4.142, 1.573, 10.439], [8.793, 6.284, 1.74], [10.731, 8.862, 9.404], [9.217, 9.108, 0.55], [4.995, 3.008, 8.072], [3.369, 4.111, 10.59], [6.688, 2.681, 5.027], [0.148, 7.434, 1.837], [9.859, 7.626, 4.203], [4.465, 0.228, 8.24], [5.56, 5.07, 5.438], [9.425, 3.213, 9.692], [5.452, 5.226, 9.295], [9.251, 0.737, 0.718], [7.606, 1.174, 6.869], [7.493, 7.149, 5.706], [0.398, 6.172, 5.522], [4.127, 4.022, 3.483], [7.445, 8.654, 2.836], [2.61, 9.161, 8.956], [2.741, 9.132, 6.282], [8.51, 9.688, 5.745], [4.007, 1.409, 5.751], [1.26, 1.018, 4.253], [1.112, 8.731, 4.213], [3.399, 10.405, 3.234], [1.302, 9.977, 0.624], [7.334, 4.173, 7.653], [2.764, 7.777, 2.373], [10.594, 0.129, 6.213], [7.708, 6.835, 8.605], [6.956, 10.794, 4.028], [7.013, 7.376, 0.026], [10.492, 8.472, 6.701], [8.168, 9.731, 8.992], [1.413, 6.667, 10.793], [1.595, 6.658, 8.036], [5.066, 1.389, 3.457], [9.534, 2.332, 4.549], [3.911, 7.085, 10.388], [10.703, 5.226, 3.119], [9.952, 5.549, 7.564], [5.229, 6.136, 2.149], [8.848, 4.72, 5.199], [7.553, 1.967, 2.184], [7.342, 4.524, 2.917]], "Sn": [[5.158, 5.043, 7.303], [8.922, 10.692, 7.446], [6.005, 0.824, 5.451], [3.126, 8.77, 4.229], [6.017, 3.05, 3.104], [9.366, 6.583, 5.913], [3.132, 1.262, 3.835], [5.756, 7.247, 9.448], [2.61, 5.651, 9.519], [9.255, 3.949, 3.348], [4.625, 6.028, 4.018], [10.41, 9.578, 4.884], [4.259, 9.257, 7.588], [6.884, 8.801, 4.811], [0.305, 1.978, 5.651], [2.597, 8.322, 0.456], [0.152, 2.365, 8.939], [1.049, 5.0, 6.992], [3.316, 4.012, 1.623], [8.835, 8.015, 9.845], [1.108, 8.545, 7.858], [8.276, 3.068, 6.239], [3.498, 1.83, 7.636], [8.616, 4.999, 8.998], [9.297, 8.128, 2.333], [8.388, 2.511, 0.341], [2.599, 0.64, 0.466]]}}, "structure_relaxed_by_dft": {"cubic_cell_side_angstrom": 10.979, "positions_angstrom": {"Hf": [[1.04, 6.687, 3.628], [10.534, 10.543, 10.634], [5.54, 10.935, 10.261], [10.856, 5.621, 1.001], [7.885, 10.823, 2.203], [5.393, 3.303, 10.133], [6.944, 5.763, 1.271]], "O": [[1.475, 3.584, 5.706], [3.869, 10.082, 0.278], [5.036, 8.01, 4.37], [7.334, 4.335, 10.758], [9.729, 3.688, 1.367], [3.163, 4.819, 7.677], [1.57, 1.59, 7.642], [9.699, 6.161, 10.298], [2.712, 2.054, 1.918], [0.924, 1.326, 10.534], [6.75, 1.77, 10.212], [5.665, 9.909, 6.152], [9.723, 10.079, 3.037], [2.837, 6.594, 4.642], [6.585, 10.463, 0.822], [5.311, 3.537, 1.207], [0.996, 4.204, 8.959], [10.106, 2.754, 7.142], [10.133, 0.577, 8.879], [4.888, 7.204, 7.609], [1.767, 5.137, 1.947], [5.577, 9.208, 9.188], [4.126, 1.58, 10.403], [8.803, 6.273, 1.743], [10.74, 8.857, 9.417], [9.224, 9.111, 0.562], [4.979, 3.016, 8.068], [3.371, 4.128, 10.598], [6.692, 2.683, 5.023], [0.151, 7.427, 1.846], [9.861, 7.622, 4.212], [4.483, 0.214, 8.241], [5.56, 5.07, 5.439], [9.426, 3.211, 9.692], [5.455, 5.232, 9.302], [9.244, 0.73, 0.702], [7.612, 1.172, 6.869], [7.483, 7.149, 5.71], [0.393, 6.177, 5.531], [4.126, 4.001, 3.498], [7.444, 8.639, 2.835], [2.616, 9.181, 8.967], [2.745, 9.133, 6.293], [8.511, 9.671, 5.76], [4.018, 1.409, 5.759], [1.274, 1.056, 4.248], [1.109, 8.73, 4.225], [3.391, 10.419, 3.256], [1.302, 9.992, 0.621], [7.329, 4.182, 7.655], [2.765, 7.783, 2.384], [10.593, 0.138, 6.197], [7.716, 6.844, 8.611], [6.98, 10.796, 4.031], [7.022, 7.373, 0.033], [10.493, 8.489, 6.717], [8.191, 9.75, 9.01], [1.414, 6.666, 10.814], [1.571, 6.68, 8.062], [5.078, 1.37, 3.447], [9.546, 2.342, 4.544], [3.915, 7.096, 10.392], [10.711, 5.219, 3.119], [9.947, 5.535, 7.567], [5.207, 6.101, 2.142], [8.835, 4.733, 5.193], [7.551, 1.95, 2.177], [7.347, 4.512, 2.903]], "Sn": [[5.156, 5.049, 7.306], [8.93, 10.698, 7.442], [6.016, 0.82, 5.447], [3.125, 8.775, 4.234], [6.02, 3.038, 3.098], [9.36, 6.587, 5.925], [3.145, 1.284, 3.83], [5.764, 7.252, 9.457], [2.61, 5.667, 9.526], [9.258, 3.954, 3.349], [4.621, 6.03, 4.023], [10.409, 9.577, 4.884], [4.274, 9.251, 7.593], [6.881, 8.806, 4.811], [0.307, 1.989, 5.654], [2.6, 8.331, 0.468], [0.149, 2.37, 8.936], [1.05, 5.021, 7.008], [3.328, 4.036, 1.629], [8.839, 8.021, 9.855], [1.118, 8.57, 7.857], [8.273, 3.078, 6.242], [3.5, 1.806, 7.65], [8.616, 4.999, 9.009], [9.302, 8.121, 2.341], [8.389, 2.508, 0.334], [2.599, 0.653, 0.454]]}}, "run_times": ["melt and quench on the learned potential PET-MAD-S 1.6, 6 runs (99 to 102 atoms): 2,344 to 3,957 s each on 16 vCPUs (AMD EPYC, Intel Xeon).", "r²SCAN+rVV10 relaxation in VASP, 6 runs (99 to 102 atoms): 648 to 2,066 s each on 16 vCPUs (AMD EPYC, Intel Xeon).", "r²SCAN response to a field in VASP, 4 runs (99 to 102 atoms): 1,367 to 3,152 s each on 16 vCPUs (AMD EPYC, Intel Xeon).", "r²SCAN response to a field in VASP (again, by damped steps, as the Born charges had missed their sum rule) (102 atoms): 3,087 s on 16 vCPUs (AMD EPYC).", "r²SCAN+rVV10 force constants in VASP, 4 runs (99 to 102 atoms): 741 to 1,449 s each on 16 vCPUs (AMD EPYC, Intel Xeon).", "r²SCAN+rVV10 elastic constants in VASP, 6 runs (99 to 102 atoms): 1,223 to 1,952 s each on 16 vCPUs (AMD EPYC, Intel Xeon).", "HSE06 levels in VASP, 4 runs (99 to 102 atoms): 265 to 441 s each on 16 vCPUs (AMD EPYC).", "r²SCAN optical spectrum in VASP, 4 runs (99 to 102 atoms): 1,294 to 2,002 s each on 16 vCPUs (AMD EPYC, Intel Xeon)."]}